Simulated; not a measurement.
{"formula": "Sr3MgPdO6", "space_group": "R-3c", "property": "quasiparticle band gap", "method": {"name": "G₀W₀ from r²SCAN, without phonons or spin–orbit coupling, but for the values that name the coupling", "program": "dft", "known_error": "In our tests on nine compounds of Fe, Co, Ni, Ru or Pt without moments, whose gaps are under 3 eV, G₀W₀ from r²SCAN missed the measured gap by 0.25 eV on average, and was usually too wide."}, "notes": ["For the gap with spin–orbit coupling, each band edge is moved as the coupling moves it in r²SCAN.", "Excitons absorb light below this gap: by some tens of meV in a covalent semiconductor, by up to several tenths of an eV in an oxide, and by 1 to 4 eV where molecular ions or separate groups, such as NO₂⁻ or VO₄³⁻, hold them.", "The DFT code gives the quasiparticle levels, and our own scripts extrapolate them in plane waves and k-points and interpolate them onto a denser mesh of k-points.", "Coordinates of k are in the reciprocal axes of the conventional cell."], "structure": {"cell": {"a": 9.635, "c": 11.014}, "sites": [["Sr", "18e", 0.3667, 0, 0.25], ["Mg", "6a", 0, 0, 0.25], ["Pd", "6b", 0, 0, 0], ["O", "36f", 0.0218, 0.1726, 0.3851]], "relaxed_in": "r²SCAN", "starting_structure": "a guess, made by putting other elements into another crystal's structure, and relaxing or resizing it with learned potentials"}, "values": {"band_gap_eV": 4.44, "gap_type": "direct, or nearly so", "valence_top_at": "Γ", "conduction_bottom_at": "Γ", "least_direct_gap_eV": 4.44, "numerical_error_eV": 0.06, "quasiparticle_weight_at_valence_top": 0.75, "quasiparticle_weight_at_conduction_bottom": 0.76, "gap_between_the_same_states_in_r²SCAN_eV": 2.64, "gap_between_the_same_states_with_bare_exchange_eV": 12.6, "band_gap_with_spin_orbit_eV": 4.42, "least_direct_gap_with_spin_orbit_eV": 4.42}, "ground_state": {"method": "r²SCAN", "program": "dft", "energy_above_hull_meV_per_atom": 0, "band_gap_eV": 2.64, "magnetic_order": "none"}, "notes_on_the_results": {"notes": ["Other k-points, in another valley or along a flat band, lie so near an edge in energy that whether the gap is direct is too close to tell. Taken at face value, the valence band is about as high at the zone-boundary point k = (0.5, 0.5, 0) as at Γ, and the conduction band is 0.02 eV higher at the zone-boundary point k = (0.5, 0, 0.5) than at Γ.", "On 16 k-points, with the screening and the empty bands cut off at 100 eV, G₀W₀'s gap is an unconverged 4.36 eV. Extrapolating the mesh, from 8 and 16 points, changes that by −0.01 eV. Extrapolating the basis, by runs with harder PAW files and cutoffs of up to 260 eV on a coarser mesh, and by a remainder that is fitted to higher cutoffs in small cells, changes it by +0.09 eV. The numerical error is about ±0.06 eV, mostly from the basis."]}, "run_times": {"this_property": ["G₀W₀@r²SCAN quasiparticle energies with their ground state, 3 runs (22 atoms): from 13 s (4 k-points, 764 bands, 100 eV screening cutoff) to 35 s (4 k-points, 815 bands, 105 eV screening cutoff) on 4 vCPUs (Intel Xeon), summing to 76 s.", "G₀W₀@r²SCAN quasiparticle energies with their ground state, 3 runs (22 atoms): from 13 s (4 k-points, 1,515 bands, 165 eV screening cutoff) to 36 s (4 k-points, 2,904 bands, 260 eV screening cutoff) on 16 vCPUs, summing to 68 s.", "r²SCAN single point with band energies (22 atoms, 32 k-points, bands at 1 k-point): 15 s on 4 vCPUs (Intel Xeon).", "r²SCAN+SOC single point with band energies (22 atoms, 32 k-points, with a search for the band edges over many further k-points): 13 s on 16 vCPUs (AMD EPYC).", "Together these used 28 vCPU-minutes."]}}